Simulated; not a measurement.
{"formula": "VMoGaC", "space_group": "P6_3mc", "property": "magnetic ground state among collinear orders", "method": {"name": "r²SCAN", "program": "dft", "known_error": "On metals of V to Ni other than oxides and halides in our tests, it told rightly whether a magnet has a net moment or is an antiferromagnet in 82 of 96, made strong magnets' net moments 14% too large on average, and gave moments to 13 of 22 that have no magnetic order. Its competing phases and elements may have used any of our builds. Put on one zero, their energies agreed within 0.13 meV per atom in nine of ten, but about one magnetic run in fifty ended in another state."}, "notes": ["The moments are spins alone, and a site's is that within a sphere whose radius is about 0.4 of its atom's shortest bond.", "Plain r²SCAN's moments in the antiferromagnetic metals that we tested were about right where the measured ones are large, but 1 to 2 μB too high where those are about 2 μB or less. Plain r²SCAN also gives moments, small or large, to many metals that have no magnetic order."], "caution": "Some of these results are doubtful; see the notes after them.", "structure": {"cell": {"a": 2.991, "c": 12.904}, "sites": [["V", "2b", "1/3", "2/3", 0], ["Mo", "2b", "1/3", "2/3", 0.3243], ["Ga", "2b", "1/3", "2/3", 0.659], ["C", "2a", 0, 0, 0.4188]], "relaxed_in": "r²SCAN", "starting_structure": "a calculated one from the Open Quantum Materials Database"}, "values": {"magnetic_order": "antiferromagnetic", "kind_of_order_is_decided_in_this_method": true, "net_moment_μB_per_formula_unit": 0.0, "site_moments_μB": {"V": [0.31, -0.31], "Mo": [0.06, -0.06]}, "list_of_orders": [{"order": "the ground state's order (spins opposed in all of the V–V pairs at 6.68 Å)", "energy_meV_per_magnetic_atom": -4.3}, {"order": "spins opposed in half of the V–V pairs at 6.68 Å", "energy_meV_per_magnetic_atom": -2.7}, {"order": "parallel spins", "energy_meV_per_magnetic_atom": 0}, {"order": "no moments", "energy_meV_per_magnetic_atom": 6.9}]}, "ground_state": {"method": "r²SCAN", "program": "dft", "energy_above_hull_meV_per_atom": 32}, "notes_on_the_results": {"notes": ["By their coarse meshes of k-points, the list's energies can be several meV off.", "Spins are parallel out to 5.98 Å, and opposed in all of the V–V pairs at 6.68 Å and in all at 7.32 Å. The spins form alternating (001) layers, 6.5 Å apart. DFT often gives a metal weak moments that the real one lacks, so this one's may not be real.", "This is the lowest state found from eight collinear starts. The list's distances and energies, per V, are from rougher runs with fewer k-points, on the structure relaxed from parallel spins. With the full k-points, and relaxed only where that promised a gain, this state lies 5.6 meV per V below parallel spins. Relaxing this order promised next to no gain, so its structure is the one to which the parallel start relaxed."]}}